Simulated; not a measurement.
{"formula": "RhPt3In", "space_group": "Cmcm", "property": "magnetic ground state among collinear orders", "method": {"name": "r²SCAN", "program": "dft", "known_error": "On metals with no moment on V to Ni or in an f shell in our tests, it told rightly whether a magnet has a net moment or is an antiferromagnet in 4 of 7, gave moments to 7 of 18 that have no magnetic order, and made weak magnets' moments several times too large. Its competing phases and elements may have used any of our builds. Put on one zero, their energies agreed within 0.13 meV per atom in nine of ten, but about one magnetic run in fifty ended in another state."}, "notes": ["The moments are spins alone, and a site's is that within a sphere whose radius is about 0.4 of its atom's shortest bond.", "A label such as Pt1 counts that element's sites, in the structure's order.", "The values with spin–orbit coupling rest on a further run, with no atom moved and the spins started along c. All the others leave it out.", "The magnetic orders were compared without spin–orbit coupling, which is strong on Rh, and can change which is lowest.", "r²SCAN can give a metal moments that are too large, or that the real one lacks, and can choose the wrong order."], "caution": "Some of these results are doubtful; see the notes after them.", "values": {"magnetic_order": "antiferromagnetic", "kind_of_order_is_decided_in_this_method": true, "net_moment_μB_per_formula_unit": 0.0, "site_moments_μB": {"Rh": [0.57, -0.57], "Pt1": [0.1, -0.1], "Pt2": [0.19, -0.19], "Pt3": [0.11, -0.11]}, "with_spin_orbit": {"sizes_of_spin_moments_μB": {"Rh": 0.33, "Pt": 0.07}}, "without_it_on_the_same_k_points": {"sizes_of_spin_moments_μB": {"Rh": 0.5, "Pt": 0.12}}, "list_of_orders": [{"order": "the ground state's order (spins opposed in none of the Rh–Rh pairs at 4.87 Å and all at 6.34 Å)", "energy_meV_per_magnetic_atom": -10.4}, {"order": "spins opposed in all of the Rh–Rh pairs at 4.87 Å and all at 6.34 Å (0.3 μB on Rh)", "energy_meV_per_magnetic_atom": -2.2}, {"order": "parallel spins (0.4 μB on Rh)", "energy_meV_per_magnetic_atom": 0}, {"order": "no moments", "energy_meV_per_magnetic_atom": 1.0}]}, "structure": {"cell": {"a": 3.957, "b": 19.992, "c": 3.981}, "sites": [["Rh", "4c", 0, 0.1505, 0.25], ["Pt", "4c", 0, 0.5514, 0.25], ["Pt", "4c", 0, 0.7492, 0.25], ["Pt", "4c", 0, 0.951, 0.25], ["In", "4c", 0, 0.3515, 0.25]], "relaxed_in": "r²SCAN", "starting_structure": "a calculated one from the Alexandria database"}, "ground_state": {"method": "r²SCAN", "program": "dft", "energy_above_hull_meV_per_atom": 59}, "notes_on_the_results": {"notes": ["By their coarse meshes of k-points, the list's energies can be several meV off.", "Spins are parallel out to 5.61 Å, and opposed in all of the Rh–Rh pairs at 6.34 Å and in none at 7.42 Å. The spins form (010) layers 4.0 to 6.0 Å apart, two up and two down.", "This is the lowest state found from nine collinear starts. The list's distances and energies, per Rh, are from rougher runs with fewer k-points, on the structure relaxed from parallel spins. With the two compared states relaxed and with the full k-points, this state lies 11.2 meV per Rh below parallel spins."]}}